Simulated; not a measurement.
{"film": "amorphous In–Ga–Zn oxide (In:Ga:Zn = 3:1:1)", "defect": "one added Cl", "series": "Added Cl atoms in amorphous In–Ga–Zn oxide (In:Ga:Zn = 3:1:1), from site to site", "method": "Plane-wave PAW DFT in our DFT code, at the one k-point (¼, ¼, ¼) and at the film's own fixed lattice. r²SCAN found the structures, with the middle of a smooth cutoff at 330 eV in the searches and then at 540 eV. HSE06, DD-PBE0 and HISS are single points at those structures, at 510 eV. DD-PBE0 has 1/ε∞ = 0.26 of exact exchange, by the film's calculated ε∞, and HISS is a double range-separated hybrid. An even number of electrons was relaxed without spin, and then tested for a lower magnetic state in r²SCAN, but not in the hybrids. \"HSE06, relaxed\" is no single point, but has each structure converged again in HSE06. At each charge DFT relaxed starting structures about the site. Where a first round of those gave a form of the wanted sort, with an even number of electrons, a learned potential proposed more. The lowest form of that sort was taken, which needn't be the lowest in the cell. Where hops were searched, it then settled, step by step, into any lower minimum that it reaches with its charge kept, either over less than 0.2 eV or, if that minimum is no hop away, by a way no higher than its lowest hop. The film wasn't annealed about it. Only the ion Cl⁻ was searched, between the film's atoms or in the place of an O that it pushes out. The first starts lay within about 3.5 Å of the chosen O, and were followed wherever they relaxed to. A formation energy has the Fermi level at the same method's conduction edge, counts Cl from ½Cl₂ at rest, and has Kumagai and Oba's correction for a charge's images. The edges are from a 2×2×2 mesh through Γ. Electrons that spread over more than a quarter of the atoms are the band's, and give no value. Atoms' charges and spins, lengths and harmonic wavenumbers are r²SCAN's, the last with all but the defect's own atoms held. A free energy adds the ideal gases, those atoms' modes and an O₂'s spin states, less the chosen O's three modes for each O of the film that those atoms include or replace, and no other change in the film's vibrations or edges. To see whether the glass itself had relaxed, each of r²SCAN's forms was undone and relaxed, which can miss a gain. A form one hop away wasn't, and may include one. It's the end of a hop that was recorded, and others may end lower. In, Ga and Zn count as bonded to O, F or N within 2.65, 2.35 and 2.5 Å, and to Cl within 0.35 more. Two anions are bonded within 2.1 Å, or 2.3 with Cl. A metal's count of O leaves out an added O₂. Its bond to O is broken or made if it passes that length by 0.15 Å on both sides. Coordinates are in Å from the middle of the defect's anions, or from the O that has most of a lone hole, as are a form's distances to the chosen site and to other forms. The film's change leaves out any atom that is added or taken out, with its bonds.", "film's_making": "The film is modelled by 8 cubic, periodic and stoichiometric cells of 168 atoms, with no surface and no hydrogen of their own. A learned potential cooled each from a melt, at 10 K/ps from 1,900 to 700 K, at no pressure. r²SCAN relaxed the cells to zero pressure, though a cube keeps a shear stress of about 1 GPa, and aged them: it put a vacancy (neutral, and +2) or a proton at each O, or a hydride beside each metal atom, relaxed, undid that and relaxed again, and kept any form that was over 0.04 eV lower with no O–O or metal–metal bond. A wider search can still find lower ones. A sputtered or ALD film isn't made so, and its structure may differ.", "known_errors": "At 30 sites of ten such defects in three compositions, r²SCAN's search was repeated with up to twice the starts and other random shakes. Of their 55 forms, 51 kept their energy within 0.05 eV. The other four differed by 0.3 to 0.5 eV (20 to 35% of r²SCAN's mean gap), two each way, so a search can miss a lower form. In cells four times as large, relaxed again in r²SCAN at the lower cutoff and with no new search, 55 formation energies moved by 0.13 eV, and 39 levels by 0.12 (root mean squares; both about 9% of that gap). Those of charged added O, of two holes and of two trapped electrons moved by up to 0.5. At the same structures, 16 r²SCAN levels differed in VASP by 0.04 eV, and 47 formation energies by 0.08 (root mean squares; 3 and 6% of that gap).", "lab_check": "No energy or level of this defect in an amorphous film was compared with a measurement, so those and their trends with composition are unchecked. In crystals, the enthalpies of making ZnCl₂, GaCl₃ and InCl₃ from their metals' oxides and Cl₂, with O₂ given off, were compared with measured ones, at 298 K and with r²SCAN's harmonic modes. HSE06's were 0.06 eV off for each Cl (a root mean square; 25% of these small enthalpies), within our bar of 0.2 eV, r²SCAN's 28%, DD-PBE0's 24% and HISS's 9%. HSE06's changes between metals were off by 12% of the measured changes, within our bar of 50%. None has dispersion, which would lower these open crystals, so errors may cancel there. HSE06's gap of amorphous InGaZnO₄ is 21% under measured ones, and DD-PBE0's and HISS's are 8 to 9% over.", "cell": {"atoms": "In42 Ga14 Zn14 O98", "side_Å": 13.04, "film's_density_g/cm³": 6.27}, "site": "cell 6, site 84, an O that was chosen at random, apart from its cell's others", "cell's_gap_eV": {"r²SCAN": 1.22, "HSE06": 2.29, "DD-PBE0": 3.08, "HISS": 3.23, "HSE06, relaxed": 2.36}, "calculated_static_permittivity_in_the_correction": 13.9, "charges": [{"charge": "−1", "starting_structures": "45", "it_is": "a chloride ion", "its_anions": [{"atom": "Cl", "its_metals_(and_how_many_O_each_has)": "Zn at 2.29 Å (3 O), In at 2.53 Å (5 O), In at 2.83 Å (4 O)", "Bader_charge_e": -0.61}], "from_the_chosen_site_Å": 5.05, "film's_change": {"furthest_move": "Zn by 2.24 Å", "move_over_0.5_Å": "1 Zn, 8 O, 1 In and 1 Ga", "bonds_broken": "1 In–O, 1 Ga–O and 4 Zn–O", "bonds_made": "2 In–O, 2 Ga–O and 4 Zn–O"}, "atoms_within_3.5_Å_xyz": "Cl 0.00 0.00 0.00; Zn -2.28 0.03 0.28; In 0.71 -2.42 -0.15; O 0.63 2.62 -0.70; O 0.49 -1.03 2.56; In 1.40 -0.09 -2.46; O 2.37 -1.36 -1.06; O -0.56 0.37 -3.01; O -2.74 1.75 -0.44; O -0.77 -2.75 -1.64; Zn -1.45 -1.33 -2.75; O -2.69 -0.65 2.01; O -3.04 -0.83 -1.37", "its_own_atoms'_wavenumbers_cm⁻¹": [267, 229, 182], "formation_energy_eV": {"r²SCAN": -0.4, "HSE06": -0.18, "DD-PBE0": -0.54, "HISS": -0.56, "HSE06, relaxed": -0.24}, "of_which_the_images'_correction_in_r²SCAN_eV": 0.04, "to_add_for_a_free_energy_eV": {"against": "1 bar of Cl₂"}}], "notes": ["At charge −1, this is the form into which it settled while its hops were searched, 0.32 eV under the first search's lowest in r²SCAN.", "At charge −1, the film doesn't go back once the defect is undone, but in r²SCAN stays 0.09 eV over where it began."], "note_on_the_runs": "A run of rough relaxations has up to four, with the time of all and the steps of the longest.", "run_times": ["rough r²SCAN relaxations of a search, in our DFT code, 17 runs (168 to 169 atoms): 177 to 1,734 s each on 4 vCPUs (AMD EPYC, AMD EPYC 9755, Intel Xeon).", "relaxations with a learned potential, and not DFT (169 atoms): 9 s on one shared H100.", "r²SCAN relaxation and single point, in our DFT code, 4 runs (168 to 169 atoms): 227 to 1,010 s each on 8 vCPUs (AMD EPYC, AMD EPYC 9755, Intel Xeon).", "single points in HSE06, DD-PBE0, HISS, with the search for lower states, in our DFT code, 2 runs (169 atoms): 41 to 86 s each on one H100.", "HSE06 relaxation and single point, in our DFT code, 2 runs (169 atoms): 33 to 57 s each on one H100.", "r²SCAN force constants by finite differences, in our DFT code, 3 runs (168 to 169 atoms): 189 to 389 s each on 8 vCPUs (AMD EPYC, AMD EPYC 9755).", "the molecule Cl₂ in each method, with its modes, in our DFT code (2 atoms): 277 s on 8 vCPUs (Intel Xeon).", "rough r²SCAN relaxations of a search, in our DFT code (168 atoms): 49 s on 8 vCPUs (AMD EPYC).", "single points in HSE06, DD-PBE0, HISS, with the search for lower states, in our DFT code (168 atoms): 42 s on one H200.", "HSE06 relaxation and single point, in our DFT code (168 atoms): 29 s on one H200.", "single points in r²SCAN, HSE06, DD-PBE0, HISS, with the search for lower states, in our DFT code (168 atoms): 120 s on one H200.", "single points in HSE06, with the search for lower states, in our DFT code (168 atoms): 41 s on one H200."]}